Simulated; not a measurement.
{"formula": "CuInO2", "space_group": "R-3m", "property": "relaxed structure and ground state", "method": {"name": "r²SCANh", "program": "dft", "in_general": "The crystal is relaxed with density functional theory in a plane-wave PAW code, using r²SCANh, a hybrid of r²SCAN with a tenth of exact exchange, with spin. DFT starts from a learned potential's guess (PET-MAD or PET-OMat) where that lies near the starting structure, and from the starting structure too where the guess goes far. A few collinear magnetic orders are tried wherever a moment survives, and the relaxation keeps the starting symmetry unless such an order lowers it. All this is at 0 K, for perfectly ordered crystals, without zero-point energy, spin–orbit coupling, a Hubbard U or long-range dispersion forces. Here r²SCAN relaxes each crystal first and searches its magnetic orders. r²SCANh then relaxes it again on a coarser k-mesh, and its energy is corrected to the usual mesh by the change that r²SCAN shows between the two. That leaves an error of about 2 meV per atom in an insulator, and up to 20 in a metal. Where both functionals give a crystal no moments and a gap of over 0.15 eV, and r²SCAN shows that the coarser mesh displaces its structure, that is corrected in the same way."}, "values": {"volume_Å3_per_atom": 13.56, "density_g_per_cm3": 6.44, "formation_energy_eV_per_atom": -1.355, "band_gap_eV": 1.48, "least_direct_gap_eV": 2.24, "magnetic_order": "none"}, "structure": {"cell": {"a": 3.297, "c": 17.292}, "sites": [["Cu", "3a", 0, 0, 0], ["In", "3b", 0, 0, 0.5], ["O", "6c", 0, 0, 0.1057]], "relaxed_in": "r²SCANh", "starting_structure": "a measured one from the Crystallography Open Database", "before_relaxation": {"space_group": "R-3m", "cell": {"a": 3.292, "c": 17.388}, "sites": [["Cu", "3a", 0, 0, 0], ["In", "3b", 0, 0, 0.5], ["O", "6c", 0, 0, 0.1061]]}}, "measured": ["Measured at an unlisted temperature: a = 3.292 Å and c = 17.388 Å (Shimode et al., Journal of Solid State Chemistry 151, 16, 2000; COD 1521924). The relaxed volume is 0.2% smaller. In the measured cell, the relaxed fractional coordinates put every atom within 0.01 Å of its measured place."], "notes_on_the_results": {"notes": ["Relaxed CuInO₂: space group R-3m, 4 atoms in the primitive cell, 13.56 Å³ per atom, 6.44 g/cm³", "Neighbours: Cu has 2 O at 1.83 Å (180° apart). In has 6 O at 2.18 Å [InO₆ octahedron, angles 81 to 99°]. O has 1 Cu at 1.83 Å and 3 In at 2.18 Å. The shortest Cu–Cu distance is 3.30 Å, In–In 3.30 Å and Cu–In 3.45 Å.", "Formation energy: −1.355 eV per atom, from fcc Cu (space group Fm-3m), tetragonal In (space group I4/mmm) and O₂ molecules.", "Magnetism: no moments. No lower state with moments came from a search in r²SCAN, or from a start with high spins in r²SCANh.", "r²SCAN had relaxed the crystal to 13.67 Å³ per atom.", "Band gap (r²SCANh): 1.48 eV, indirect, from a point near k = (0.27, 0.37, 0.87) to Γ. The least direct gap is 2.24 eV, at Γ. On this structure r²SCAN's gap is 0.72 eV, and its least direct gap is 1.23 eV. Here k is in the reciprocal axes of the conventional cell."]}, "run_times": {"this_calculation": ["r²SCAN single point, 6 runs: from 2 s (4 atoms, 256 k-points, light settings) to 12 s (8 atoms, 128 k-points, spin-polarised, light settings) on 4 vCPUs, summing to 34 s.", "r²SCAN relaxation (4 atoms, 432 k-points, 5 steps): 41 s on 4 vCPUs (Intel Xeon).", "r²SCANh single point, 5 runs (4 atoms): from 6 s (256 k-points) to 64 s (196 k-points, spin-polarised) on 16 vCPUs, summing to 2.3 min.", "PBEsol+U single point (4 atoms, 49 k-points, spin-polarised): 5 s on 4 vCPUs (Intel Xeon).", "r²SCANh relaxation (4 atoms, 196 k-points, 4 steps): 69 s on 16 vCPUs (AMD EPYC).", "r²SCAN single point with band energies, 2 runs (4 atoms, 500 k-points): 4 s (bands at 27 k-points) and 7 s (bands at 214 k-points) on 4 vCPUs (Intel Xeon).", "r²SCANh single point with band energies (4 atoms, 256 k-points, bands at 2 k-points): 12 s on 16 vCPUs (AMD EPYC).", "Together these used 64 vCPU-minutes."]}}